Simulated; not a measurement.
{"formula": "Sr2RhCu3", "space_group": "Fmmm", "property": "orbital make-up of the electronic states", "method": {"name": "r²SCAN, with Löwdin's projections of the states", "program": "our DFT code", "known_error": "In our tests on 61 crystals, our DFT code and VASP agreed within 0.05 eV on a centre and 1 point on a share nine times in ten, but another choice of orbitals often changes a share by 10 to 60% of itself, and typically moves a centre by 0.1 eV, or by 0.3 for an early metal's d and 0.7 for a metal's p."}, "notes": ["Our DFT code projects the states on free atoms' orbitals, made orthogonal by Löwdin's method, and our own script averages over energy, so counts and shares are approximate.", "A shell's centre is the mean energy of the middle 80% of its filled states, over all its element's atoms, and its marks are the means around their 10% and 90% points. Its count includes its share of the bonds, so a formally empty shell has one too.", "Energies are from the Fermi level, and states are counted down to −12 eV. A shell may have gaps between its marks, so its centre is a mean and needn't be a level. Weight in a distant band can pull a mark far out, and the centre too.", "Densities of states are of both spins, and are converged to about 5%, except beside narrow peaks and in dips. Those at the Fermi level are averaged over about 0.1 eV, so beside a steep edge they take in its tail.", "The rest of the states lies in shells that aren't named, such as most elements' outer s, or in no orbital, as between the atoms. Most metals' empty p shells aren't projected on, so their neighbours' counts and shares take in part of that weight.", "The empty d shell of Sr is projected on for the shares, and not for the counts.", "The d shell of Sr is wide enough to take in part of the neighbours' states, so its weight at the Fermi level can be too high."], "structure": {"cell": {"a": 8.373, "b": 8.654, "c": 14.497}, "sites": [["Sr", "8f", 0.25, 0.25, 0.25], ["Sr", "8h", 0, 0.2458, 0], ["Rh", "8i", 0, 0, 0.1654], ["Cu", "8i", 0, 0, 0.3335], ["Cu", "16n", 0.2474, 0, 0.4172]], "relaxed_in": "r²SCAN", "starting_structure": "a calculated one from the Alexandria database"}, "values": {"filled_shells": {"Rh 4d": {"electrons_per_atom": 8.9, "centre_eV": -1.79, "lower_mark_eV": -3.5, "upper_mark_eV": -1.0}, "Cu 3d": {"electrons_per_atom": 9.8, "centre_eV": -2.95, "lower_mark_eV": -3.6, "upper_mark_eV": -1.9}}, "states_at_the_fermi_level_per_eV_per_atom": 0.41, "mean_states_per_eV_per_atom_in_ranges_from_the_fermi_level": {"−1.5 to 0 eV": 0.98, "−0.3 to 0 eV": 0.36, "0 to 0.3 eV": 0.52, "0 to 1.5 eV": 0.5}, "shares_at_the_fermi_level_percent": {"Rh 4d": 30, "Sr 4d": 23, "Cu 3d": 16, "the rest": 31}, "states_at_the_fermi_level_per_eV_per_atom_of_its_element": {"Sr 4d": 0.29, "Rh 4d": 0.74, "Cu 3d": 0.13}}, "ground_state": {"method": "r²SCAN", "program": "our DFT code", "energy_above_hull_meV_per_atom": 66, "magnetic_order": "none"}, "notes_on_the_results": {"notes": ["Within 1.5 eV of the Fermi level the density of states, per eV and atom and averaged over about 0.1 eV, is highest (2.67) at −1.25 eV. It stays above half of that from −1.53 to −1.02 eV, which reaches beyond those 1.5 eV. Within 1.5 eV of the Fermi level it is lowest (0.21) at −0.40 eV."]}, "run_times": {"this_property": ["Our DFT code, r²SCAN single point with density of states, 2 runs (12 atoms, 7×7×7 k-mesh, 12×12×12 k-mesh for the density of states): 82 to 83 s each on 16 vCPUs (Intel Xeon).", "Of these, the runs added for the analysis of the shells (methods run: r²SCAN) used 22 vCPU-minutes.", "Of these, the runs added for the analysis of the Fermi level (methods run: r²SCAN) used 22 vCPU-minutes.", "A calculation may also rest on runs that weren't added for it."]}}